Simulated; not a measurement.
{"formula": "Ti2NbC", "space_group": "C2/m", "property": "shifts of the vibrations at Γ with pressure", "method": {"name": "harmonic modes at Γ, from force constants by perturbation theory in r²SCAN, in cells with 2% less and more volume, with the shape and atoms relaxed", "program": "The DFT code, with our own scripts for the modes and their slopes", "known_error": "In our only test on a metal, Sb, the slope was nearly twice the measured one, while in 14 insulators without moments, half of 62 measured slopes, all under 10 cm⁻¹ per GPa, were met within 0.4."}, "notes": ["A Grüneisen parameter is −d ln ν/d ln V, and a slope is that times the frequency over the bulk modulus, both at zero pressure and 0 K.", "In our tests, two codes' Grüneisen parameters differed by up to 0.15 for lines above 170 cm⁻¹, and mostly by up to 0.4 for those from 90 to 150, and none under 90 was compared. For a line near 90 cm⁻¹ that pressure softens fast, they were −5.9 and −4.4.", "In our tests on 20 non-magnetic metals in r²SCAN, 1.5 times the k-points along each axis changed the highest line's Grüneisen parameter by 3% or less in 18, and by 10 and 14% in the other two.", "The cell's angles change too, so the axes' changes needn't add up to the volume's.", "The k-points can move a metal's low modes far: in our tests a denser mesh raised one by half in one metal, and made a large imaginary one real in another."], "caution": "Some of these results are doubtful; see the notes after them.", "values": {"highest_mode_slope_cm-1_per_GPa": 2.9, "highest_mode_gruneisen_parameter": 0.71, "least_gruneisen_parameter_of_modes_from_50_cm-1": 0.3, "modes": [{"frequency_cm-1": 61, "symmetry": "Bu", "allowed_in": "infrared", "gruneisen_parameter": 2.0, "slope_cm-1_per_GPa": 0.8, "kinetic_energy_and_motion": "Nb 54%, Ti 41%"}, {"frequency_cm-1": 116, "symmetry": "Au", "allowed_in": "infrared", "gruneisen_parameter": 0.3, "slope_cm-1_per_GPa": 0.2, "kinetic_energy_and_motion": "Nb 54%, Ti 41%"}, {"frequency_cm-1": 192, "symmetry": "Bu", "allowed_in": "infrared", "gruneisen_parameter": 2.58, "slope_cm-1_per_GPa": 3.2, "kinetic_energy_and_motion": "Nb 53%, Ti 46%"}, {"frequency_cm-1": 240, "symmetry": "Bg", "allowed_in": "Raman", "gruneisen_parameter": 0.85, "slope_cm-1_per_GPa": 1.3, "kinetic_energy_and_motion": "Ti 100%"}, {"frequency_cm-1": 251, "symmetry": "Ag", "allowed_in": "Raman", "gruneisen_parameter": 0.66, "slope_cm-1_per_GPa": 1.1, "kinetic_energy_and_motion": "Ti 100%"}, {"frequency_cm-1": 341, "symmetry": "Ag", "allowed_in": "Raman", "gruneisen_parameter": 0.95, "slope_cm-1_per_GPa": 2.1, "kinetic_energy_and_motion": "Ti 100%"}, {"frequency_cm-1": 545, "symmetry": "Bu", "allowed_in": "infrared", "gruneisen_parameter": 0.85, "slope_cm-1_per_GPa": 2.9, "kinetic_energy_and_motion": "C 92%; stretches Ti–C"}, {"frequency_cm-1": 628, "symmetry": "Au", "allowed_in": "infrared", "gruneisen_parameter": 0.83, "slope_cm-1_per_GPa": 3.3, "kinetic_energy_and_motion": "C 88%; stretches Ti–C"}, {"frequency_cm-1": 643, "symmetry": "Bu", "allowed_in": "infrared", "gruneisen_parameter": 0.71, "slope_cm-1_per_GPa": 2.9, "kinetic_energy_and_motion": "C 89%; stretches Ti–C"}], "bulk_modulus_GPa": 157, "percent_change_of_axes_for_1_percent_of_volume": {"a": 0.3, "b": 0.28, "c": 0.41}}, "structure": {"cell": {"a": 5.129, "b": 3.058, "c": 7.514, "beta": 104.07}, "sites": [["Ti", "4i", 0.3917, 0, 0.663], ["Nb", "2a", 0, 0, 0], ["C", "2c", 0, 0, 0.5]], "relaxed_in": "r²SCAN", "starting_structure": "a calculated one from the Alexandria database"}, "ground_state": {"method": "r²SCAN", "program": "dft", "energy_above_hull_meV_per_atom": 80, "magnetic_order": "none"}, "notes_on_the_results": {"notes": ["If it's really a metal, free electrons largely hide the infrared lines.", "A separate calculation of its harmonic spectrum, by frozen waves, found no imaginary mode at its own wavevectors."]}, "run_times": {"this_property": ["r²SCAN relaxation in a fixed cell, 9 runs (4 atoms, 3,872 k-points): from 18 s (1 step) to 44 s (3 steps) on 16 vCPUs (Intel Xeon), summing to 4.7 min.", "r²SCAN DFPT Γ-point phonons with their ground state, 3 runs (4 atoms, 3,872 k-points): 17 to 22 min each on 16 vCPUs (Intel Xeon), summing to 61 min.", "Together these used 18 vCPU-hours."]}}